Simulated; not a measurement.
{"formula": "MgNi2Sn", "space_group": "Fm-3m", "property": "orbital make-up of the electronic states", "method": {"name": "r²SCAN, with Löwdin's projections of the states", "program": "our DFT code", "known_error": "In our tests on 61 crystals, our DFT code and VASP agreed within 0.05 eV on a centre and 1 point on a share nine times in ten, but another choice of orbitals often changes a share by 10 to 60% of itself, and typically moves a centre by 0.1 eV, or by 0.3 for an early metal's d and 0.7 for a metal's p."}, "notes": ["Our DFT code projects the states on free atoms' orbitals, made orthogonal by Löwdin's method, and our own script averages over energy, so counts and shares are approximate.", "A shell's centre is the mean energy of the middle 80% of its filled states, over all its element's atoms, and its marks are the means around their 10% and 90% points. Its count includes its share of the bonds, so a formally empty shell has one too.", "Energies are from the Fermi level, and states are counted down to −12 eV, or −17 for Sn 5s and Sn 5p. A shell may have gaps between its marks, so its centre is a mean and needn't be a level. Weight in a distant band can pull a mark far out, and the centre too.", "Densities of states are of both spins, and are converged to about 5%, except beside narrow peaks and in dips. Those at the Fermi level are averaged over about 0.1 eV, so beside a steep edge they take in its tail.", "The rest of the states lies in shells that aren't named, such as most elements' outer s, or in no orbital, as between the atoms. Most metals' empty p shells aren't projected on, so their neighbours' counts and shares take in part of that weight.", "These states are calculated without spin–orbit coupling, which would split Sn 5p."], "structure": {"cell": {"a": 6.11}, "sites": [["Mg", "4a", 0, 0, 0], ["Ni", "8c", 0.25, 0.25, 0.25], ["Sn", "4b", 0.5, 0.5, 0.5]], "relaxed_in": "r²SCAN", "starting_structure": "a measured one from the Crystallography Open Database"}, "values": {"filled_shells": {"Ni 3d": {"electrons_per_atom": 9.1, "centre_eV": -1.82, "lower_mark_eV": -3.2, "upper_mark_eV": -0.8}, "Sn 5s": {"electrons_per_atom": 1.5, "centre_eV": -8.61, "lower_mark_eV": -10.2, "upper_mark_eV": -4.7}, "Sn 5p": {"electrons_per_atom": 3.5, "centre_eV": -4.04, "lower_mark_eV": -6.2, "upper_mark_eV": -1.3}}, "states_at_the_fermi_level_per_eV_per_atom": 0.48, "mean_states_per_eV_per_atom_in_ranges_from_the_fermi_level": {"−1.5 to 0 eV": 1.08, "−0.3 to 0 eV": 0.58, "0 to 0.3 eV": 0.42, "0 to 1.5 eV": 0.28}, "shares_at_the_fermi_level_percent": {"Ni 3d": 61, "Sn 5p": 22, "Sn 5s": 3, "the rest": 13}, "states_at_the_fermi_level_per_eV_per_atom_of_its_element": {"Ni 3d": 0.59, "Sn 5s": 0.055, "Sn 5p": 0.43}}, "ground_state": {"method": "r²SCAN", "program": "our DFT code", "energy_above_hull_meV_per_atom": 14, "magnetic_order": "none"}, "notes_on_the_results": {"notes": ["Within 1.5 eV of the Fermi level the density of states, per eV and atom and averaged over about 0.1 eV, is highest (4.16) at the lower end of that range. Within 1.5 eV of the Fermi level it is lowest (0.16) at the upper end of that range."]}, "run_times": {"this_property": ["Our DFT code, r²SCAN single point with density of states (4 atoms, 10×10×10 k-mesh, 19×19×19 k-mesh for the density of states): 11 s on 4 vCPUs (AMD EPYC)."]}}